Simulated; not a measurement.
{"series": "recombinative desorption, as the crystal changes (reaction: H* + H* → H₂(g); face: (110); cover of the other sites: none; site: two bonded surface atoms)", "what_changes": "the crystal", "about": "These values are gathered from the members' own records, and the series may have further members that aren't given here. A pair of members is compared in the methods that have both. The methods disagree on it if two put it in opposite orders, each by more than any stated margin, and it's otherwise too close to tell if one is within that margin. Signs are counted likewise. A percentage is null where the mean size is within the margin. Agreement between methods doesn't show that they're right.", "quantities": [{"quantity": "the barrier from the lowest earlier minimum on the surface to the saddle, in eV", "methods_and_checks": ["Plane-wave PAW DFT on slabs in VASP 6.6.1, with no zero-point terms. A learned potential proposed the structures, r²SCAN+rVV10 converged them, and any other method is a single point on those. This sort of step missed our check against measurements. Against 6 measured barriers to the desorption of H₂ from Si, Ge and diamond, and of HCl and HBr from Ge, with zero-point terms added and the lowest of our mechanisms for each, r²SCAN+rVV10 was off by 0.33 eV on average (15% of their mean size), and too high in 4. On the same structures the error was 0.34 eV (15%) in HSE06-D3(BJ), 0.43 eV (19%) in rev-vdW-DF2, 0.49 eV (21%) in RPBE. Of 8 differences over 0.3 eV between those cases, r²SCAN+rVV10 had the right sign in 8, and was off by 0.63 eV (39%) on average. Most of the references rest on desorption peaks with an assumed prefactor, and are uncertain by about 15%. The largest misses, on diamond, are each for one mechanism. These checks, and any counts of repeated searches, are from calculations in our DFT code, another code. On our DFT code's structures for 81 cases, VASP's barriers and energies differed from that code's by a mean 0.016 eV in r²SCAN+rVV10 (1.4% of their mean size), by 0.009 eV or less in HSE06-D3(BJ) and RPBE (under 1%), and by 0.031 eV in rev-vdW-DF2 (3%). In the 38 quickest of 64 cases that were repeated whole, r²SCAN+rVV10's values differed by a median 0.013 eV (1%). But three of those searches ended with another path or site, and had values up to fourfold, or 1.5 eV, apart. RPBE has no dispersion term, so can put a state that dispersion binds, as it does a large adsorbed molecule, far too high. The methods' agreement is therefore also counted without it."], "members": [{"member": "AlAs, at two bonded surface atoms (Al–H and As–H)", "note": "Its own record lists a doubt.", "r²SCAN+rVV10": 1.15, "HSE06-D3(BJ)": 1.24, "rev-vdW-DF2": 1.11, "RPBE": 1.09}, {"member": "GaP, at two bonded surface atoms (Ga–H and P–H)", "note": "Its own record lists a doubt.", "r²SCAN+rVV10": 1.69, "HSE06-D3(BJ)": 1.76, "rev-vdW-DF2": 1.62, "RPBE": 1.62}], "agreement": {"margin": 0.03, "all methods but RPBE": {"on_each_member's_sign": {"agree": 2, "disagree": 0}, "on_each_pair's_order": {"agree": 1, "disagree": 0}}, "all methods": {"on_each_member's_sign": {"agree": 2, "disagree": 0}, "on_each_pair's_order": {"agree": 1, "disagree": 0}}, "HSE06-D3(BJ) against r²SCAN+rVV10": {"on_each_member's_sign": {"agree": 2, "disagree": 0}, "on_each_pair's_order": {"agree": 1, "disagree": 0}, "mean_difference": 0.08, "mean_absolute_difference_as_percent_of_the_mean_size": 5.6, "mean_absolute_difference_in_changes_between_members_as_percent_of_their_mean_size": 3.7}, "rev-vdW-DF2 against r²SCAN+rVV10": {"on_each_member's_sign": {"agree": 2, "disagree": 0}, "on_each_pair's_order": {"agree": 1, "disagree": 0}, "mean_difference": -0.055, "mean_absolute_difference_as_percent_of_the_mean_size": 3.9, "mean_absolute_difference_in_changes_between_members_as_percent_of_their_mean_size": 5.6}, "RPBE against r²SCAN+rVV10": {"on_each_member's_sign": {"agree": 2, "disagree": 0}, "on_each_pair's_order": {"agree": 1, "disagree": 0}, "mean_difference": -0.065, "mean_absolute_difference_as_percent_of_the_mean_size": 4.6, "mean_absolute_difference_in_changes_between_members_as_percent_of_their_mean_size": 1.9}}}, {"quantity": "the largest rise on the whole way from the reactants to the products, any desorption included, in eV", "methods_and_checks": ["Plane-wave PAW DFT on slabs in VASP 6.6.1, with no zero-point terms. A learned potential proposed the structures, r²SCAN+rVV10 converged them, and any other method is a single point on those. This sort of step missed our check against measurements. Against 6 measured barriers to the desorption of H₂ from Si, Ge and diamond, and of HCl and HBr from Ge, with zero-point terms added and the lowest of our mechanisms for each, r²SCAN+rVV10 was off by 0.33 eV on average (15% of their mean size), and too high in 4. On the same structures the error was 0.34 eV (15%) in HSE06-D3(BJ), 0.43 eV (19%) in rev-vdW-DF2, 0.49 eV (21%) in RPBE. Of 8 differences over 0.3 eV between those cases, r²SCAN+rVV10 had the right sign in 8, and was off by 0.63 eV (39%) on average. Most of the references rest on desorption peaks with an assumed prefactor, and are uncertain by about 15%. The largest misses, on diamond, are each for one mechanism. These checks, and any counts of repeated searches, are from calculations in our DFT code, another code. On our DFT code's structures for 81 cases, VASP's barriers and energies differed from that code's by a mean 0.016 eV in r²SCAN+rVV10 (1.4% of their mean size), by 0.009 eV or less in HSE06-D3(BJ) and RPBE (under 1%), and by 0.031 eV in rev-vdW-DF2 (3%). In the 38 quickest of 64 cases that were repeated whole, r²SCAN+rVV10's values differed by a median 0.013 eV (1%). But three of those searches ended with another path or site, and had values up to fourfold, or 1.5 eV, apart. RPBE has no dispersion term, so can put a state that dispersion binds, as it does a large adsorbed molecule, far too high. The methods' agreement is therefore also counted without it."], "members": [{"member": "AlAs, at two bonded surface atoms (Al–H and As–H)", "note": "Its own record lists a doubt.", "r²SCAN+rVV10": 1.15, "HSE06-D3(BJ)": 1.24, "rev-vdW-DF2": 1.11, "RPBE": 1.09}, {"member": "GaP, at two bonded surface atoms (Ga–H and P–H)", "note": "Its own record lists a doubt.", "r²SCAN+rVV10": 1.69, "HSE06-D3(BJ)": 1.76, "rev-vdW-DF2": 1.62, "RPBE": 1.62}], "agreement": {"margin": 0.03, "all methods but RPBE": {"on_each_member's_sign": {"agree": 2, "disagree": 0}, "on_each_pair's_order": {"agree": 1, "disagree": 0}}, "all methods": {"on_each_member's_sign": {"agree": 2, "disagree": 0}, "on_each_pair's_order": {"agree": 1, "disagree": 0}}, "HSE06-D3(BJ) against r²SCAN+rVV10": {"on_each_member's_sign": {"agree": 2, "disagree": 0}, "on_each_pair's_order": {"agree": 1, "disagree": 0}, "mean_difference": 0.08, "mean_absolute_difference_as_percent_of_the_mean_size": 5.6, "mean_absolute_difference_in_changes_between_members_as_percent_of_their_mean_size": 3.7}, "rev-vdW-DF2 against r²SCAN+rVV10": {"on_each_member's_sign": {"agree": 2, "disagree": 0}, "on_each_pair's_order": {"agree": 1, "disagree": 0}, "mean_difference": -0.055, "mean_absolute_difference_as_percent_of_the_mean_size": 3.9, "mean_absolute_difference_in_changes_between_members_as_percent_of_their_mean_size": 5.6}, "RPBE against r²SCAN+rVV10": {"on_each_member's_sign": {"agree": 2, "disagree": 0}, "on_each_pair's_order": {"agree": 1, "disagree": 0}, "mean_difference": -0.065, "mean_absolute_difference_as_percent_of_the_mean_size": 4.6, "mean_absolute_difference_in_changes_between_members_as_percent_of_their_mean_size": 1.9}}}, {"quantity": "the reaction energy, in eV", "methods_and_checks": ["Plane-wave PAW DFT on slabs in VASP 6.6.1, with no zero-point terms. A learned potential proposed the structures, r²SCAN+rVV10 converged them, and any other method is a single point on those. This sort of step missed our check against measurements. Against 6 measured barriers to the desorption of H₂ from Si, Ge and diamond, and of HCl and HBr from Ge, with zero-point terms added and the lowest of our mechanisms for each, r²SCAN+rVV10 was off by 0.33 eV on average (15% of their mean size), and too high in 4. On the same structures the error was 0.34 eV (15%) in HSE06-D3(BJ), 0.43 eV (19%) in rev-vdW-DF2, 0.49 eV (21%) in RPBE. Of 8 differences over 0.3 eV between those cases, r²SCAN+rVV10 had the right sign in 8, and was off by 0.63 eV (39%) on average. Most of the references rest on desorption peaks with an assumed prefactor, and are uncertain by about 15%. The largest misses, on diamond, are each for one mechanism. These checks, and any counts of repeated searches, are from calculations in our DFT code, another code. On our DFT code's structures for 81 cases, VASP's barriers and energies differed from that code's by a mean 0.016 eV in r²SCAN+rVV10 (1.4% of their mean size), by 0.009 eV or less in HSE06-D3(BJ) and RPBE (under 1%), and by 0.031 eV in rev-vdW-DF2 (3%). In the 38 quickest of 64 cases that were repeated whole, r²SCAN+rVV10's values differed by a median 0.013 eV (1%). But three of those searches ended with another path or site, and had values up to fourfold, or 1.5 eV, apart. RPBE has no dispersion term, so can put a state that dispersion binds, as it does a large adsorbed molecule, far too high. The methods' agreement is therefore also counted without it."], "members": [{"member": "AlAs, at two bonded surface atoms (Al–H and As–H)", "note": "Its own record lists a doubt.", "r²SCAN+rVV10": 0.23, "HSE06-D3(BJ)": 0.29, "rev-vdW-DF2": 0.14, "RPBE": -0.05}, {"member": "GaP, at two bonded surface atoms (Ga–H and P–H)", "note": "Its own record lists a doubt.", "r²SCAN+rVV10": 0.49, "HSE06-D3(BJ)": 0.54, "rev-vdW-DF2": 0.38, "RPBE": 0.18}], "agreement": {"margin": 0.03, "all methods but RPBE": {"on_each_member's_sign": {"agree": 2, "disagree": 0}, "on_each_pair's_order": {"agree": 1, "disagree": 0}}, "all methods": {"on_each_member's_sign": {"agree": 1, "disagree": 1}, "on_each_pair's_order": {"agree": 1, "disagree": 0}}, "HSE06-D3(BJ) against r²SCAN+rVV10": {"on_each_member's_sign": {"agree": 2, "disagree": 0}, "on_each_pair's_order": {"agree": 1, "disagree": 0}, "mean_difference": 0.055, "mean_absolute_difference_as_percent_of_the_mean_size": 15.3, "mean_absolute_difference_in_changes_between_members_as_percent_of_their_mean_size": 3.8}, "rev-vdW-DF2 against r²SCAN+rVV10": {"on_each_member's_sign": {"agree": 2, "disagree": 0}, "on_each_pair's_order": {"agree": 1, "disagree": 0}, "mean_difference": -0.1, "mean_absolute_difference_as_percent_of_the_mean_size": 27.8, "mean_absolute_difference_in_changes_between_members_as_percent_of_their_mean_size": 7.7}, "RPBE against r²SCAN+rVV10": {"on_each_member's_sign": {"agree": 1, "disagree": 1}, "on_each_pair's_order": {"agree": 1, "disagree": 0}, "mean_difference": -0.295, "mean_absolute_difference_as_percent_of_the_mean_size": 81.9, "mean_absolute_difference_in_changes_between_members_as_percent_of_their_mean_size": 11.5}}}]}